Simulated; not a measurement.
{"series": "O3* → O2* + O* on Ru(10-15)", "what_changes": "the layer that covers the face", "about": "These values are gathered from the members' own records, and the series may have further members that aren't given here. A pair of members is compared in the methods that have both. The methods disagree on it if two put it in opposite orders, each by more than any stated margin, and it's otherwise too close to tell if one is within that margin. Signs are counted likewise. A percentage is null where the mean size is within the margin. Agreement between methods doesn't show that they're right.", "quantities": [{"quantity": "the top above the free molecule, in eV", "methods_and_checks": ["Plane-wave PAW DFT. rev-vdW-DF2 made the structures and vibrations, from starts that learned potentials proposed, and r²SCAN+rVV10, optB88-vdW and RPBE are single points on those structures. optB88-vdW is close kin to rev-vdW-DF2, so their agreement shows little. RPBE has no dispersion, so it binds large fragments too weakly, to the slab and to each other. A star marks what is adsorbed. Energies are electronic, with no zero-point energy unless they say so. PET-MAD ran with D3 dispersion. A covered cell keeps its whole layer, and no barrier to getting through that is counted. Against 15 barriers of small molecules on Ru, Rh, Ir and NiAl, derived from measurements (three are those of functionals that match molecular beams, one of them RPBE), the mean absolute error was 0.41 eV (46% of the mean size) in rev-vdW-DF2, 0.50 (55%) in r²SCAN+rVV10, 0.35 (39%) in optB88-vdW and 0.16 (18%) in RPBE. On average rev-vdW-DF2 put the 7 from the gas 0.56 eV (77%) too low, the 5 splittings on the surface 0.29 eV (31%) too low and the 3 recombinations 0.28 eV (22%) too high. In rev-vdW-DF2, 29 differences between them of over 0.2 eV (0.87 on average) were 58% off, and 86% had the right sign. So rev-vdW-DF2 missed our pass mark (0.2 eV and 25%, with differences under 50% off and 85% right in sign). RPBE met it. Trends between faces are barely tested. No measured case had a halogen, a precursor or a large ligand, or was on Mo or a silicide. That check is of clean faces. Among spectators only two values were checked, water's binding among O on Ru and CO's barrier to burning among O on Rh (with 0.44 of a layer, against the measured 0.5), and the mean absolute error was 0.18 eV (20% of the mean size) in rev-vdW-DF2, 0.33 (37%) in r²SCAN+rVV10, 0.18 (21%) in optB88-vdW and 0.27 (30%) in RPBE. These are too few for a pass."], "members": [{"member": "cymene*, 1 in the cell, or 0.6 a nm² (cymene is p-cymene, C10H14)", "note": "On the lowest proposed path DFT found no saddle, and its start relaxed straight to the products. Its own record lists doubts.", "rev-vdW-DF2": -3.88, "r²SCAN+rVV10": -4.25, "optB88-vdW": -4.07, "RPBE": -2.78}, {"member": "chd*, 2 in the cell, or 1.2 a nm² (chd is 1,3-cyclohexadiene, C6H8)", "note": "On the lowest proposed path DFT found no saddle, and its start relaxed straight to the products. Its own record lists doubts.", "r²SCAN+rVV10": -4.29, "optB88-vdW": -4.02, "RPBE": -3.1}, {"member": "dmbd*, 2 in the cell, or 1.2 a nm² (dmbd is 2,3-dimethylbutadiene, C6H10)", "note": "On the lowest proposed path DFT found no saddle, and its start relaxed straight to the products. Its own record lists doubts.", "r²SCAN+rVV10": -4.48, "optB88-vdW": -4.23, "RPBE": -3.38}, {"member": "dmpd*, 2 in the cell, or 1.2 a nm² (dmpd is 2,4-dimethylpentadienyl, C7H11)", "note": "In DFT a rough band between a minimum of the reactants and one of the products showed no saddle above both, so the top is the highest minimum on it. Its own record lists doubts.", "rev-vdW-DF2": -4.08, "r²SCAN+rVV10": -4.39, "optB88-vdW": -4.26, "RPBE": -3.35}, {"member": "(Cp)*, 3 in the cell, or 1.8 a nm² (Cp is cyclopentadienyl, C5H5)", "note": "On the lowest proposed path DFT found no saddle, and its start relaxed straight to the products. Its own record lists doubts. ", "rev-vdW-DF2": -3.9, "r²SCAN+rVV10": -4.3, "optB88-vdW": -4.02, "RPBE": -3.35}, {"member": "(EtCp)*, 3 in the cell, or 1.8 a nm² (EtCp is ethylcyclopentadienyl, C7H9)", "note": "On the lowest proposed path DFT found no saddle, and its start relaxed straight to the products. Its own record lists doubts.", "r²SCAN+rVV10": -4.73, "optB88-vdW": -4.41, "RPBE": -3.25}, {"member": "PhEt*, 3 in the cell, or 1.8 a nm² (PhEt is ethylbenzene, C8H10)", "note": "On the lowest proposed path DFT found no saddle, and its start relaxed straight to the products. Its own record lists doubts.", "r²SCAN+rVV10": -4.38, "RPBE": -3.15}, {"member": "acac*, 3 in the cell, or 1.8 a nm² (acac is acetylacetonate, C5H7O2)", "note": "On the lowest proposed path DFT found no saddle, and its start relaxed straight to the products. Its own record lists doubts.", "r²SCAN+rVV10": -4.65, "optB88-vdW": -4.23, "RPBE": -3.07}, {"member": "tmm*, 3 in the cell, or 2.2 a nm² (tmm is trimethylenemethane, C4H6)", "note": "On the lowest proposed path DFT found no saddle, and its start relaxed straight to the products. Its own record lists doubts. ", "rev-vdW-DF2": -3.64, "r²SCAN+rVV10": -4.01, "optB88-vdW": -3.58, "RPBE": -2.58}, {"member": "Me-amd*, 4 in the cell, or 2.4 a nm² (Me-amd is N,N'-dimethylacetamidinate, C4H9N2)", "note": "On the lowest proposed path DFT found no saddle, and its start relaxed straight to the products. Its own record lists doubts.", "rev-vdW-DF2": -3.72, "r²SCAN+rVV10": -4.16, "optB88-vdW": -3.81, "RPBE": -2.01}, {"member": "C2H5*, 8 in the cell, or 5.9 a nm²", "note": "On the lowest proposed path DFT found no saddle, and its start relaxed straight to the products. Its own record lists doubts. ", "r²SCAN+rVV10": -3.49, "optB88-vdW": -3.03, "RPBE": -1.21}, {"member": "O*, 12 in the cell, or 8.9 a nm²", "note": "On the lowest proposed path DFT found no saddle, and its start relaxed straight to the products. Its own record lists doubts. ", "rev-vdW-DF2": -2.22, "r²SCAN+rVV10": -2.49, "optB88-vdW": -2.41, "RPBE": -1.23}]}]}